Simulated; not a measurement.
{"formula": "Ti2PtGa2", "space_group": "P4/mbm", "property": "orbital make-up of the electronic states", "method": {"name": "r²SCAN, with Löwdin's projections of the states", "program": "our DFT code", "known_error": "In our tests on 61 crystals, our DFT code and VASP agreed within 0.05 eV on a centre and 1 point on a share nine times in ten, but another choice of orbitals often changes a share by 10 to 60% of itself, and typically moves a centre by 0.1 eV, or by 0.3 for an early metal's d and 0.7 for a metal's p."}, "notes": ["Our DFT code projects the states on free atoms' orbitals, made orthogonal by Löwdin's method, and our own script averages over energy, so counts and shares are approximate.", "A shell's centre is the mean energy of the middle 80% of its filled states, over all its element's atoms, and its marks are the means around their 10% and 90% points. Its count includes its share of the bonds, so a formally empty shell has one too.", "Energies are from the Fermi level, and states are counted down to −12 eV, or −17 for Ti 3d, Ga 4s and Ga 4p. A shell may have gaps between its marks, so its centre is a mean and needn't be a level. Weight in a distant band can pull a mark far out, and the centre too.", "Densities of states are of both spins, and are converged to about 5%, except beside narrow peaks and in dips. Those at the Fermi level are averaged over about 0.1 eV, so beside a steep edge they take in its tail.", "The rest of the states lies in shells that aren't named, such as most elements' outer s, or in no orbital, as between the atoms. Most metals' empty p shells aren't projected on, so their neighbours' counts and shares take in part of that weight.", "These states are calculated without spin–orbit coupling, which would split Pt 5d."], "structure": {"cell": {"a": 6.36, "c": 3.893}, "sites": [["Ti", "4g", 0.1673, 0.6673, 0], ["Pt", "2b", 0, 0, 0.5], ["Ga", "4h", 0.3642, 0.8642, 0.5]], "relaxed_in": "r²SCAN", "starting_structure": "a calculated one from the Alexandria database"}, "values": {"filled_shells": {"Ti 3d": {"electrons_per_atom": 2.9, "centre_eV": -1.65, "lower_mark_eV": -5.1, "upper_mark_eV": -0.3}, "Pt 5d": {"electrons_per_atom": 8.9, "centre_eV": -3.87, "lower_mark_eV": -5.5, "upper_mark_eV": -2.1}, "Ga 4s": {"electrons_per_atom": 1.1, "centre_eV": -7.34, "lower_mark_eV": -9.7, "upper_mark_eV": -3.0}, "Ga 4p": {"electrons_per_atom": 2.5, "centre_eV": -3.33, "lower_mark_eV": -7.3, "upper_mark_eV": -1.1}}, "states_at_the_fermi_level_per_eV_per_atom": 0.53, "mean_states_per_eV_per_atom_in_ranges_from_the_fermi_level": {"−1.5 to 0 eV": 0.66, "−0.3 to 0 eV": 0.61, "0 to 0.3 eV": 0.53, "0 to 1.5 eV": 0.95}, "shares_at_the_fermi_level_percent": {"Ti 3d": 76, "Pt 5d": 8, "Ga 4p": 8, "Ga 4s": 1, "the rest": 6}, "states_at_the_fermi_level_per_eV_per_atom_of_its_element": {"Ti 3d": 1.0, "Pt 5d": 0.22, "Ga 4s": 0.016, "Ga 4p": 0.11}}, "ground_state": {"method": "r²SCAN", "program": "our DFT code", "energy_above_hull_meV_per_atom": 47, "magnetic_order": "none"}, "notes_on_the_results": {"notes": ["Within 1.5 eV of the Fermi level the density of states, per eV and atom and averaged over about 0.1 eV, is highest (1.61) at +1.30 eV. Within 1.5 eV of the Fermi level it is lowest (0.46) at +0.35 eV."]}, "run_times": {"this_property": ["Our DFT code, r²SCAN single point with density of states (10 atoms, 324 k-points, 2,057-point k-mesh for the density of states): 20 s on 16 vCPUs (AMD EPYC)."]}}